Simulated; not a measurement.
{"formula": "ZrTiAu2Ge4", "space_group": "P4mm", "property": "orbital make-up of the electronic states", "method": {"name": "r²SCAN, with Löwdin's projections of the states", "program": "our DFT code", "known_error": "In our tests on 61 crystals, our DFT code and VASP agreed within 0.05 eV on a centre and 1 point on a share nine times in ten, but another choice of orbitals often changes a share by 10 to 60% of itself, and typically moves a centre by 0.1 eV, or by 0.3 for an early metal's d and 0.7 for a metal's p."}, "notes": ["Our DFT code projects the states on free atoms' orbitals, made orthogonal by Löwdin's method, and our own script averages over energy, so counts and shares are approximate.", "A shell's centre is the mean energy of the middle 80% of its filled states, over all its element's atoms, and its marks are the means around their 10% and 90% points. Its count includes its share of the bonds, so a formally empty shell has one too.", "Energies are from the Fermi level, and states are counted down to −12 eV, or −17 for Zr 4d, Ti 3d, Ge 4s and Ge 4p. A shell may have gaps between its marks, so its centre is a mean and needn't be a level. Weight in a distant band can pull a mark far out, and the centre too.", "Densities of states are of both spins, and are converged to about 5%, except beside narrow peaks and in dips. Those at the Fermi level are averaged over about 0.1 eV, so beside a steep edge they take in its tail.", "The rest of the states lies in shells that aren't named, such as most elements' outer s, or in no orbital, as between the atoms. Most metals' empty p shells aren't projected on, so their neighbours' counts and shares take in part of that weight.", "These states are calculated without spin–orbit coupling, which would split Au 5d."], "values": {"filled_shells": {"Zr 4d": {"electrons_per_atom": 3.2, "centre_eV": -2.4, "lower_mark_eV": -7.3, "upper_mark_eV": -0.4}, "Ti 3d": {"electrons_per_atom": 3.0, "centre_eV": -1.69, "lower_mark_eV": -5.9, "upper_mark_eV": -0.2}, "Au 5d": {"electrons_per_atom": 9.6, "centre_eV": -5.04, "lower_mark_eV": -6.9, "upper_mark_eV": -2.8}, "Ge 4s": {"electrons_per_atom": 1.5, "centre_eV": -8.56, "lower_mark_eV": -11.2, "upper_mark_eV": -3.4}, "Ge 4p": {"electrons_per_atom": 2.8, "centre_eV": -3.43, "lower_mark_eV": -8.1, "upper_mark_eV": -0.8}}, "states_at_the_fermi_level_per_eV_per_atom": 0.4, "mean_states_per_eV_per_atom_in_ranges_from_the_fermi_level": {"−1.5 to 0 eV": 0.53, "−0.3 to 0 eV": 0.57, "0 to 0.3 eV": 0.34, "0 to 1.5 eV": 0.43}, "shares_at_the_fermi_level_percent": {"Ti 3d": 32, "Ge 4p": 29, "Zr 4d": 20, "Au 5d": 8, "Ge 4s": 3, "the rest": 7}, "states_at_the_fermi_level_per_eV_per_atom_of_its_element": {"Zr 4d": 0.66, "Ti 3d": 1.03, "Au 5d": 0.13, "Ge 4s": 0.022, "Ge 4p": 0.24}}, "structure": {"cell": {"a": 3.871, "c": 9.306}, "sites": [["Zr", "1a", 0, 0, 0], ["Ti", "1b", 0.5, 0.5, 0.4509], ["Au", "2c", 0.5, 0, 0.7174], ["Ge", "1a", 0, 0, 0.509], ["Ge", "1b", 0.5, 0.5, 0.9299], ["Ge", "2c", 0.5, 0, 0.2348]], "relaxed_in": "r²SCAN", "starting_structure": "a calculated one from the Open Quantum Materials Database"}, "ground_state": {"method": "r²SCAN", "program": "our DFT code", "energy_above_hull_meV_per_atom": 113, "magnetic_order": "none"}, "notes_on_the_results": {"notes": ["Within 1.5 eV of the Fermi level the density of states, per eV and atom and averaged over about 0.1 eV, is highest (0.84) at +1.40 eV. Within 1.5 eV of the Fermi level it is lowest (0.26) at +0.75 eV."]}, "run_times": {"this_property": ["Our DFT code, r²SCAN single point with density of states (8 atoms, 324 k-points, 2,023-point k-mesh for the density of states): 70 s on 4 vCPUs (AMD EPYC)."]}}